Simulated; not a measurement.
{"property": "capture of carriers at a defect's level", "host": "α-Al₂O₃", "formula": "Al2O3", "space_group": "R-3c", "defect": "Ge on a site of Al next to an interstitial O", "symbol": "Ge_Al–O_i", "level": "(0/-1)", "series": ["Capture at the levels of Ge_Al–O_i in α-Al₂O₃", "Capture at the (0/-1) level of Ge_Al in α-Al₂O₃, alone and with a neighbouring defect", "Capture at the (0/-1) level of O_i in α-Al₂O₃, alone and with a neighbouring defect"], "method": "Every value is calculated by DFT, and not measured, in our plane-wave PAW DFT code. Each is under its method's name: the screened hybrid HSE06; DD-r²SCAN, which is r²SCAN with a share of 1/ε∞ = 0.322 of unscreened exact exchange; the middle-range hybrid HISS; or plain r²SCAN, whose gap is too narrow. The cell has 190 sites, on r²SCAN's lattice, with one mean-value k-point and smooth cutoffs centred on 510 eV (HSE06 and HISS) and 540 eV (DD-r²SCAN and r²SCAN). Each charge's start came from a search of many sites, shapes and spins in r²SCAN and HSE06, on an earlier build. HSE06 relaxed those starts. To find two states that a downhill path joins, one charge's structure is then given the other charge and relaxed. Each method relaxed both states at those spins, and followed each along the line through the minima, with closed shells kept unpolarised. Lower electronic states were searched for at both minima's structures, and not at the other points. The points take a looser SCF tolerance than the default, which moved a test's energy by under 0.2 meV. Where the carrier leaves its orbital on the defect, the difference of the two curves is extended as a straight line. Levels have Kumagai and Oba's correction (Phys. Rev. B 89, 195205), and count from that method's own band edges. The ions beyond the cell are added, as a second vibration that a point charge displaces, to the relaxation energies, Huang–Rhys factors, light, barriers and cross-sections. Cross-sections follow Alkauskas, Yan and Van de Walle (Phys. Rev. B 90, 075202), on each method's anharmonic curves. All take HSE06's electron–phonon coupling with the bands within 26 meV of the edge, uncorrected for the cell's charge, and a point charge's Sommerfeld factor at HSE06's harmonic mean mass. That analysis is by our own code. There is no spin–orbit coupling, dispersion term, vibrational entropy or narrowing of the gap by vibrations.", "lab_check": {"result": "This kind missed most of the marks that were set before it was compared with measurements. Only its levels passed. The figures are HSE06's, mostly for Si, Ge and GaN, and no gate oxide or silicon nitride was checked.", "levels": "Passed in HSE06 and DD-r²SCAN, and missed in the other two. 55 of 57 were found, and missed by 0.13 eV on average (10% of the gap), and by up to 0.67. DD-r²SCAN's missed by 0.13, HISS's by 0.18 and r²SCAN's by 0.28. Differences within a host missed by 0.14 eV, which is 90% of their mean size, though those over 0.2 eV had the right sign in 93% of pairs. The only three in oxides (Ga₂O₃ and ZnO) were all about 0.4 eV too shallow (34 to 71% of their depth). HSE06's gaps of GaN and AlN are 8% too narrow, and the other hybrids' 5 to 16% too wide. Oxides' gaps may be further off.", "relaxation_energies": "Missed. 20 were too large by 0.17 eV on average (53% of the measured mean), as an offset and not a factor, and the other hybrids' were larger still. In GaN about 0.07 eV of that comes from how the measured ones are defined. Changes within a host were good to 28%, and those over 0.1 eV had the right sign in 96% of pairs. Ten phonon energies were 37% too low, largely as they leave out the ions beyond the cell.", "light": "Missed. All 16 energies were too low, by 0.45 eV on average (17%; DD-r²SCAN's missed by 12% and HISS's by 11%) and by up to 1.3 in ZnO, though changes over 0.2 eV within a host all had the right sign. Ten widths in GaN were within 11% on average, but their order was unreliable.", "cross_sections": "Missed badly. 30 of 44 got a value. The 16 that release under three times their relaxation energy were off by a median factor of 10, and by up to 10⁵. The other 14 were off by a median factor of about 6,000, and by up to 10¹⁰ or more, nearly all too low, as were all 7 at attractive centres.", "barriers": "Missed. The cross-sections' own had a value for only 11, which missed by 0.02 eV on average, or as much as their size. Of the 16 classical barriers on the curves, 8 were under 0.1 eV, and the rest were 0.12 to 2.3 eV. So a high barrier or a small cross-section here doesn't show that the real capture is slow."}, "known_error": "A random sample, of 69 levels of 25 defects, was repeated in HSE06 in a cell about twice as large, at one k-point. In gaps over 2 eV the levels moved by 0.3% of the gap on average, the relaxation energies by 1.5% of their mean and the barriers by 5% of theirs. In narrower gaps those were 1.3%, 7% and 27%, the last mostly in a few cases. Cross-sections typically moved under twofold, but at worst by over 10⁵ (in Ge). By the later, fuller set of those repeats, about one in nine distances between the minima, and one in seven Huang–Rhys factors, moved by 10% or more. Searching 26 crossings in all coordinates changed their barriers by about 20% of their mean, and lowered 5 by over 0.1 eV. In a small cell, VASP's HSE06 repeated 172 sums of the two relaxation energies to 0.3% of their mean in the wider gaps, and to 0.5% in the narrower. In one more it ended in another electronic state, and was 55% higher. A barrier that rests on an extended curve is rough. Searching 61 defects again, with three times the random moves, found a lower state at 7 of their 183 stable charges (4%).", "definitions": "Q is the mass-weighted distance along the straight line from the higher charge's minimum (x = 0) to the lower's (x = 1). A charge's relaxation energy is its energy at the other's structure above its own minimum. Its phonon energy is from the cell's curvature along Q about that minimum, and its Huang–Rhys factor counts the phonons in its relaxation. A barrier on the curves is the least classical energy at which the two states meet, with the carrier at its band's edge. Tunnelling or a crossing off the line can make a real activation energy far lower, and a repulsive centre's field adds to it. Marcus's is (released − λ)²/4λ, for the mean relaxation energy λ, where the two are within twofold. A capture is inverted if it releases more than the final charge's relaxation energy. Light's energies are vertical ones, between the level and that band's edge. They're given where they lie in the gap and both charges keep the carrier on the defect, and don't show that it glows. A width is at half height, for a Gaussian. It takes one vibration along the line for all those in the cell, and so is narrower than they would give wherever soft and stiff ones both take part. A cross-section is for direct capture by many phonons alone, into one final structure, and is the coefficient over √(3kT/m), with the density-of-states mass. It leaves out capture through excited or hydrogen-like states, other vibrations, Auger capture and light, so a real one can be far larger. The carrier is taken to be in its band, though many oxides trap holes by themselves. A host's atom between the sites, with an empty site beside it, has sometimes just swung aside by about 1 Å, with its bonds whole. A small v is a vacancy.", "notes_with_values_in_HSE06_unless_they_name_another_method": ["Some of these results are doubtful; see the notes after them."], "band_gap_eV": {"HSE06": 8.11, "DD-r²SCAN": 10.15, "HISS": 9.45, "r²SCAN": 7.15}, "level_above_valence_band_eV": {"HSE06": 3.31, "DD-r²SCAN": 4.39, "HISS": 3.84, "r²SCAN": 2.6}, "distance_between_the_minima_u½Å": {"HSE06": 3.16, "DD-r²SCAN": 4.17, "HISS": 4.2, "r²SCAN": 3.02}, "longest_move_of_an_atom_Å": {"HSE06": 0.26, "DD-r²SCAN": 0.43, "HISS": 0.44, "r²SCAN": 0.26}, "part_of_each_relaxation_energy_from_ions_beyond_the_cell_eV": 0.39, "states": [{"charge": 0, "net_spin_μB": 1, "structure_in_HSE06": "One Ge lies on a 6-fold site of Al, with 7 O at 1.83 to 2.08 Å. One O lies 0.98 Å from a 4-fold site of O, with 1 Ge at 1.83 Å, 3 O at 1.87 to 2.33 Å and 2 Al at 1.89 to 2.09 Å. Those two atoms are 1.83 Å apart. Of the host's other atoms, these have drawn apart: Al–O from 1.97 to 2.76 Å.", "relaxation_energy_eV": {"HSE06": 2.39, "DD-r²SCAN": 2.54, "HISS": 2.53, "r²SCAN": 2.11}, "phonon_energy_meV": {"HSE06": 43, "DD-r²SCAN": 33, "HISS": 33, "r²SCAN": 44}, "Huang_Rhys_factor": {"HSE06": 51.0, "DD-r²SCAN": 69.0, "HISS": 69.0, "r²SCAN": 43.0}}, {"charge": -1, "net_spin_μB": 0, "structure_in_HSE06": "One O lies between the sites, with 1 Ge at 1.85 Å, 3 Al at 1.90 to 2.00 Å and 4 O at 2.15 to 2.43 Å. One O lies between the sites, with 1 Ge at 1.86 Å, 3 Al at 1.87 to 2.16 Å and 4 O at 2.15 to 2.41 Å. One Ge lies on a 6-fold site of Al, with 7 O at 1.85 to 2.27 Å. A 4-fold site of O is empty, 1.16 Å from the O, 1.06 Å from the O and 1.65 Å from the Ge.", "relaxation_energy_eV": {"HSE06": 2.77, "DD-r²SCAN": 3.24, "HISS": 3.23, "r²SCAN": 2.61}, "phonon_energy_meV": {"HSE06": 49, "DD-r²SCAN": 53, "HISS": 52, "r²SCAN": 48}, "Huang_Rhys_factor": {"HSE06": 52.0, "DD-r²SCAN": 58.0, "HISS": 58.0, "r²SCAN": 50.0}}], "electron_capture": {"reaction": "Ge_Al–O_i(0) + e⁻ → Ge_Al–O_i(-1)", "centre": "neutral", "energy_released_eV": {"HSE06": 4.8, "DD-r²SCAN": 5.76, "HISS": 5.61, "r²SCAN": 4.55}, "barrier_rests_on_an_extended_curve_in": "r²SCAN", "Marcus's_barrier_eV": {"HSE06": 0.48, "DD-r²SCAN": 0.71, "HISS": 0.65, "r²SCAN": 0.51}, "emitted_light_eV": {"HSE06": 2.03, "DD-r²SCAN": 2.52, "HISS": 2.38, "r²SCAN": 1.94}, "its_width_at_0_K_eV": {"HSE06": 0.88, "DD-r²SCAN": 0.75, "HISS": 0.74, "r²SCAN": 0.87}, "absorbed_light_that_frees_the_carrier_eV": {"HSE06": 7.2, "DD-r²SCAN": 8.3, "HISS": 8.13, "r²SCAN": 6.66}, "doubts_on_the_cross_section": "With the coupling at Ge_Al–O_i(0) instead, HSE06 gives 4.8e-20 cm².", "direct_multiphonon_cross_section_at_300_K_cm²": {"HSE06": 1.1e-18, "DD-r²SCAN": 6.1e-23, "HISS": 3.9e-22, "r²SCAN": 2.1e-18}, "its_range_among_the_hybrids_in_decades": 4.3, "in_HSE06": {"coupling_eV_per_u½Å": 0.046, "coupling_taken_at": "Ge_Al–O_i(-1)", "Sommerfeld_factor_at_300_K": 1.0, "coefficient_at_300_K_cm³_per_s": 2.2e-11, "cross_section_cm²": {"150 K": 3e-19, "450 K": 5e-18}, "its_activation_energy_near_300_K_eV": 0.08}}, "hole_capture": {"reaction": "Ge_Al–O_i(-1) + h⁺ → Ge_Al–O_i(0)", "centre": "attractive", "energy_released_eV": {"HSE06": 3.31, "DD-r²SCAN": 4.39, "HISS": 3.84, "r²SCAN": 2.6}, "barrier_rests_on_an_extended_curve_in": "HSE06, DD-r²SCAN, HISS and r²SCAN", "barrier_on_the_curves_eV": {"DD-r²SCAN": "0.6 to 1.0, by where the extension begins", "HISS": "0.3 to 0.5, by where the extension begins", "r²SCAN": 0.06}, "Marcus's_barrier_eV": {"HSE06": 0.05, "DD-r²SCAN": 0.2, "HISS": 0.08, "r²SCAN": 0.01}, "emitted_light_eV": {"HSE06": 0.92, "DD-r²SCAN": 1.85, "HISS": 1.31, "r²SCAN": 0.49}, "its_width_at_0_K_eV": {"DD-r²SCAN": 0.72, "HISS": 0.71}, "absorbed_light_that_frees_the_carrier_eV": {"HSE06": 6.08, "DD-r²SCAN": 7.63, "HISS": 7.07, "r²SCAN": 5.21}, "doubts_on_the_cross_section": "With the coupling at Ge_Al–O_i(-1) instead, HSE06 gives 1.1e-17 cm². An attractive centre often captures much faster through its hydrogen-like states. A value over 2.0e-14 cm² passes what s-wave scattering allows at 300 K, so it only shows that the capture is very fast.", "direct_multiphonon_cross_section_at_300_K_cm²": {"HSE06": 4e-15, "r²SCAN": 2.6e-14}, "in_HSE06": {"coupling_eV_per_u½Å": 0.016, "coupling_taken_at": "Ge_Al–O_i(0)", "Sommerfeld_factor_at_300_K": 15.0, "coefficient_at_300_K_cm³_per_s": 3.2e-08, "cross_section_cm²": {"150 K": 5.5e-15, "450 K": 4.1e-15}, "its_activation_energy_near_300_K_eV": 0.0}}, "agreement_between_methods": {"the_level_lies": {"in the gap's lower half": "HSE06, DD-r²SCAN, HISS and r²SCAN"}, "the_lower_barrier_on_the_curves_is": {"the hole's": "HSE06 and r²SCAN"}, "the_electron's_capture_is": {"inverted": "HSE06, DD-r²SCAN, HISS and r²SCAN"}, "the_hole's_capture_is": {"inverted": "HSE06, DD-r²SCAN, HISS and r²SCAN"}, "range_of_λ_among_the_hybrids_as_percent_of_its_mean": 11}, "atoms_in_HSE06": {"orbital_that_takes_the_carrier": "By Löwdin's projections at x = 0.5 and one k-point, which can make like atoms differ, it has 41% on O3 (mostly p), 39% on O1 (mostly p), 6% on O10 (mostly p) and 5% on O8 (mostly p), and 1% on the half of the atoms that is furthest from the defect.", "bonds_and_near_distances_that_change_most_Å_from_0_to_-1": ["O1–Al3 2.486 → 2.001", "Al4–O3 2.533 → 2.157", "O1–O3 1.87 → 2.15", "Al3–O12 2.000 → 2.250", "Al3–O11 2.007 → 2.226", "Al4–O13 1.990 → 2.188", "O3–Ge1 2.054 → 1.861"], "columns": "atom | place at x = 0, in Å from the defect's middle | move to x = 1, in Å | moments at x = 0 and 1, in μB | Bader charges likewise", "nearest_atoms": ["O1 | 0.34 0.37 -0.77 | -0.11 0.04 -0.23 | 0.42 0.00 | -1.21 -1.58", "Ge1 | -0.34 -0.37 0.77 | 0.05 0.08 -0.14 | 0.00 0.00 | 2.58 2.54", "O2 | -2.04 -0.31 0.01 | 0.00 0.00 0.00 | 0.00 0.00 | -1.57 -1.57", "O3 | 0.38 1.55 0.68 | -0.11 -0.08 0.18 | 0.46 0.00 | -1.23 -1.54", "Al1 | 2.02 0.90 -1.43 | -0.01 -0.01 -0.02 | 0.00 0.00 | 2.59 2.58", "O4 | 0.38 -1.96 0.00 | 0.01 0.04 -0.02 | 0.00 0.00 | -1.59 -1.58", "O5 | 1.08 -0.38 2.11 | 0.00 -0.03 0.01 | -0.01 0.00 | -1.60 -1.61", "O6 | -1.08 -1.67 2.13 | -0.02 -0.01 0.02 | 0.00 0.00 | -1.62 -1.65", "O7 | -1.20 0.81 2.25 | -0.12 -0.02 0.10 | 0.00 0.00 | -1.62 -1.66", "Al2 | -0.34 2.35 -0.83 | 0.03 -0.08 0.07 | 0.01 0.00 | 2.59 2.59", "O8 | 1.40 -0.59 -2.38 | 0.11 -0.05 -0.02 | 0.04 0.00 | -1.70 -1.73", "O9 | -1.22 1.12 -2.34 | -0.12 0.05 -0.08 | 0.00 0.00 | -1.71 -1.71", "Al3 | -0.35 -0.39 -3.04 | 0.07 0.09 0.24 | 0.01 0.00 | 2.59 2.59", "Al4 | -0.34 2.35 2.98 | 0.05 -0.09 -0.18 | 0.01 0.00 | 2.59 2.59", "O10 | 1.39 2.55 2.31 | 0.08 0.04 0.01 | 0.04 0.00 | -1.70 -1.73", "O11 | 0.36 -1.68 -4.40 | 0.01 -0.02 0.00 | 0.00 0.00 | -1.72 -1.72", "O12 | -1.83 -0.41 -4.39 | -0.02 0.00 -0.02 | 0.00 0.00 | -1.72 -1.72", "O13 | -1.82 2.36 4.31 | -0.02 0.01 0.03 | 0.00 0.00 | -1.72 -1.72"]}, "curves_in_HSE06": {"columns": "x | Q in u½Å | the cell's energy in eV above its own minimum, of Ge_Al–O_i(0) | of Ge_Al–O_i(-1). Brackets mark a point that the curve leaves out, as one charge's electrons are changing their state there or before it, and a dash one that wasn't obtained.", "points": ["-1.07 | -3.38 | 2.610 | (8.358)", "-0.79 | -2.50 | 1.406 | 6.706", "-0.52 | -1.65 | 0.604 | 5.129", "-0.26 | -0.81 | 0.144 | 3.631", "0.00 | 0.00 | 0.000 | 2.379", "0.25 | 0.79 | 0.134 | 1.385", "0.50 | 1.58 | 0.529 | 0.640", "0.75 | 2.37 | 1.166 | 0.167", "1.00 | 3.16 | 2.000 | 0.000", "1.23 | 3.90 | (2.730) | 0.161", "1.44 | 4.56 | – | 0.627", "1.64 | 5.20 | – | 1.435", "1.84 | 5.82 | – | 2.648"]}, "host_crystal": {"primitive_cell_Å": ["-4.7596 0.0000 0.0000", "2.3798 -4.1219 0.0000", "-2.3798 1.3740 4.3321"], "supercell_matrix": [[-2, -3, -1], [0, 2, -1], [3, 0, -1]], "nearest_image_Å": 12.7, "means_over_directions_in_r²SCAN": {"optical_permittivity": 3.1, "static_permittivity": 10.1, "mean_longitudinal_optical_phonon_meV": 108}, "masses_of_one_band_and_valley_in_HSE06": {"electron": {"density_of_states": 0.38, "harmonic_mean": 0.38}, "hole": {"density_of_states": 2.1, "harmonic_mean": 0.9}}}, "notes_on_the_results": {"notes_with_values_in_HSE06_unless_they_name_another_method": ["This Ge_Al–O_i(0) lies 0.05 eV above the lowest that was found at that charge. The level between the two charges' lowest states is at 3.36 eV from the valence band's edge.", "Ge_Al–O_i(0) is never the lowest charge (a negative U), by at least 0.37 eV: +1 and -1 are equal at 3.73 eV from the valence band's edge.", "In DD-r²SCAN the range of the hole's barrier includes an extension from a point at which two orbitals seem to mix, which tends to be too high."]}, "run_times": ["HSE06 relaxation and search for lower electronic states in our DFT code, 3 runs (191 atoms): 20 to 29 s each on one H100.", "HSE06 in our DFT code: both charges' relaxations, the points of both curves, and the searches for lower electronic states (191 atoms): 167 s on one H100.", "HSE06 relaxation of the perfect supercell, and band edges in the primitive cell, in our DFT code (190 atoms): 22 s on one H200.", "HSE06 electron–phonon couplings with the band edges in our DFT code (191 atoms): 140 s on one H100.", "DD-r²SCAN in our DFT code: both charges' relaxations, the points of both curves, and the searches for lower electronic states (191 atoms): 193 s on one H100.", "DD-r²SCAN relaxation of the perfect supercell, and band edges in the primitive cell, in our DFT code (190 atoms): 14 s on one H200.", "HISS in our DFT code: both charges' relaxations, the points of both curves, and the searches for lower electronic states (191 atoms): 191 s on one H100.", "HISS relaxation of the perfect supercell, and band edges in the primitive cell, in our DFT code (190 atoms): 28 s on one H200.", "r²SCAN in our DFT code: both charges' relaxations, the points of both curves, and the searches for lower electronic states (191 atoms): 787 s on 32 vCPUs (Intel Xeon Platinum 8488C).", "r²SCAN relaxation of the perfect supercell, and band edges in the primitive cell, in our DFT code (190 atoms): 12 s on 32 vCPUs (AMD EPYC)."]}